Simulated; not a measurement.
{"formula": "YH2", "space_group": "Fm-3m", "property": "phonon-limited electrical resistivity", "method": {"name": "Harmonic phonons and their coupling to the electrons by linear response in r²SCAN, without spin–orbit coupling, and then the Boltzmann equation, whose result our own script scales to the converged plasma energy", "program": "dft", "known_error": "In our tests it gave 0.35 to 1.6 times the measured resistivities of 37 compounds, and typically 0.85 times."}, "notes": ["The mesh of phonons stands for a supercell 15 Å wide. The electrons' smearing of 0.4 eV, with which the phonons were calculated, can hide a weak charge-density wave. For the sums over the Fermi surface, the phonons and their coupling were interpolated onto a much denser mesh.", "The wire is a square one along an edge of the cubic cell, whose walls scatter every electron diffusely. Wires in other directions may differ: in our two tests on cubic metals, they gave up to 7% more in NiAl, and about twice as much in ReO₃.", "In our tests on 20 superconductors, λ in r²SCAN was typically 1.5 times the value inferred from experiment."], "caution": "Some of these results are doubtful; see the notes after them.", "structure": {"cell": {"a": 5.201}, "sites": [["Y", "4a", 0, 0, 0], ["H", "8c", 0.25, 0.25, 0.25]], "relaxed_in": "r²SCAN", "starting_structure": "a measured one from the Crystallography Open Database"}, "values": {"resistivity_300K_microohm_cm": 16, "resistivity_rise_300K_percent_per_K": 0.41, "resistivity_77K_microohm_cm": 2.1, "resistivity_of_8nm_wire_along_best_of_three_axes_300K_microohm_cm": 27, "current_weighted_mean_free_path_300K_nm": 9.6, "drude_lifetime_300K_fs": 14, "electronic_thermal_conductivity_by_wiedemann_franz_300K_W_per_m_K": 46, "plasma_energy_eV": 4.7, "root_mean_square_fermi_speed_1e6_m_per_s": 0.69, "states_of_both_spins_at_fermi_level_per_eV_per_atom": 0.22, "electron_phonon_coupling_lambda": 0.3, "transport_electron_phonon_coupling": 0.4, "phonon_energy_below_which_half_of_the_transport_coupling_lies_meV": 20, "phonon_energy_below_which_half_of_the_resistivity_at_77K_lies_meV": 20}, "measured": ["Measured on YH2 (Fm-3m): plasma energy 4.45 eV (film, ellipsometry)."], "ground_state": {"method": "r²SCAN", "program": "dft", "energy_above_hull_meV_per_atom": 0, "magnetic_order": "none"}, "notes_on_the_results": {"notes": ["In μΩ cm, the resistivity is 1207 times the transport coupling, λ_tr, over the square of the plasma energy in eV, times 0.78 for how fully 300 K excites the phonons, and times 0.96 for the rest: the current favours the states that scatter least, and the bands change within kT of the Fermi level. The rise with temperature and the value at 77 K are by Ziman's formula, which at 77 K lay 10 to 80% above the full Boltzmann equation in our tests.", "The mean free path isn't scaled to the converged plasma energy, and its convergence with the mesh for the Fermi surface wasn't checked. With an eighth of the points on the mesh for the Fermi surface, the resistivity comes out 1% lower, and the wire's differs by 1%. The full mesh's density of states is within 3% of the converged one. The phonons' own mesh wasn't refined."]}, "run_times": {"this_property": ["r²SCAN single point (3 atoms, 6×6×6 k-mesh): 6 s on 4 vCPUs (Intel Xeon).", "r²SCAN relaxation, 2 runs (3 atoms, 4 steps): 7 s (1,024 k-points) and 8 s (18×18×18 k-mesh) on 4 vCPUs (Intel Xeon).", "r²SCAN DFPT electron–phonon coupling with its ground state, Boltzmann resistivity and Eliashberg equations (3 atoms, 12×12×12 k-mesh, 4×4×4 q-mesh, 32×32×32 fine k- and q-mesh): 95 s on 16 vCPUs (Intel Xeon).", "Together these used 27 vCPU-minutes."]}}